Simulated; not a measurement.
{"formula": "RbSrZnCl5", "space_group": "C2/c", "property": "orbital make-up of the electronic states", "method": {"name": "r²SCAN+rVV10, with Löwdin's projections of the states", "program": "our DFT code", "known_error": "In our tests on 61 crystals, our DFT code and VASP agreed within 0.05 eV on a centre and 1 point on a share nine times in ten, but another choice of orbitals often changes a share by 10 to 60% of itself, and typically moves a centre by 0.1 eV, or by 0.3 for an early metal's d and 0.7 for a metal's p."}, "notes": ["Our DFT code projects the states on free atoms' orbitals, made orthogonal by Löwdin's method, and our own script averages over energy, so counts and shares are approximate.", "A shell's centre is the mean energy of the middle 80% of its filled states, over all its element's atoms, and its marks are the means around their 10% and 90% points. Its count includes its share of the bonds, so a formally empty shell has one too.", "In our tests against measurement (in arXiv:1505.05245 and arXiv:2007.11150), r²SCAN put the d states of Zn and Cd 1.6 to 3.2 eV too high.", "Energies are from the valence-band top, and states are counted down to −17 eV. A shell may have gaps between its marks, so its centre is a mean and needn't be a level. Weight in a distant band can pull a mark far out, and the centre too.", "The shares of the highest filled and the lowest empty state are means over any states that are degenerate with them. Those within 0.3 eV can differ, since a flatter band nearby can outweigh that state.", "The empty d shell of Sr is projected on for the shares, and not for the counts.", "The d shell of Sr is wide enough to take in part of the neighbours' states, so its weight in the filled states can be too high.", "These states are calculated without spin–orbit coupling, which would split Rb 4p.", "The remaining notes are on the crystal's structure and ground state.", "The gap of a halide in r²SCAN+rVV10 is typically 25 to 35% too narrow, by our tests."], "caution": "Some of these results are doubtful; see the notes after them.", "structure": {"cell": {"a": 9.032, "b": 12.286, "c": 9.808, "beta": 112.86}, "sites": [["Rb", "4e", 0, 0.3556, 0.25], ["Sr", "4a", 0, 0, 0], ["Zn", "4e", 0, 0.6852, 0.25], ["Cl", "4e", 0, 0.1021, 0.25], ["Cl", "8f", 0.1232, 0.2109, 0.6344], ["Cl", "8f", 0.17, 0.423, 0.9341]], "relaxed_in": "r²SCAN+rVV10", "starting_structure": "a calculated one from the Alexandria database"}, "values": {"filled_shells": {"Rb 4p": {"electrons_per_atom": 6.0, "centre_eV": -8.19, "lower_mark_eV": -8.2, "upper_mark_eV": -8.1}, "Zn 3d": {"electrons_per_atom": 10.0, "centre_eV": -4.58, "lower_mark_eV": -4.7, "upper_mark_eV": -3.3}, "Cl 3p": {"electrons_per_atom": 5.8, "centre_eV": -0.9, "lower_mark_eV": -2.5, "upper_mark_eV": -0.2}}, "shares_within_0.3_eV_of_the_valence_band_top_percent": {"Cl 3p": 96, "Zn 3d": 2, "Sr 4d": 1, "the rest": 1}, "shares_within_0.3_eV_of_the_conduction_band_bottom_percent": {"Cl 3p": 8, "Sr 4d": 7, "the rest": 85}, "shares_of_the_highest_filled_state_percent": {"Cl 3p": 97, "Zn 3d": 3, "the rest": 1}, "shares_of_the_lowest_empty_state_percent": {"Sr 4d": 7, "Cl 3p": 5, "the rest": 88}}, "ground_state": {"method": "r²SCAN+rVV10", "program": "our DFT code", "energy_above_hull_meV_per_atom": 56, "magnetic_order": "none"}, "notes_on_the_results": {"notes": ["The highest energy at which Rb 4p holds most of the states is −8.13 eV, and the next band begins 3.40 eV above that.", "The rest of the states lies in shells that aren't named, such as most elements' outer s, or in no orbital, as between the atoms. At the conduction-band bottom it is so large that the named shells are a poor description. Most metals' empty p shells aren't projected on, so their neighbours' counts and shares take in part of that weight."]}, "run_times": {"this_property": ["Our DFT code, r²SCAN+rVV10 single point with density of states, 2 runs (16 atoms, 48 k-points, 384-point k-mesh for the density of states): 54 to 58 s each on 16 vCPUs (Intel Xeon).", "Of these, the runs added for the analysis of the shells (methods run: r²SCAN+rVV10) used 14 vCPU-minutes.", "Of these, the runs added for the analysis of the band edges (methods run: r²SCAN+rVV10) used 15 vCPU-minutes.", "A calculation may also rest on runs that weren't added for it."]}}